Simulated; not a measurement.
{"formula": "MgCdSe2", "space_group": "P-4m2", "property": "point defect", "of": {"defect": "F on Se's site"}, "method": {"name": "HSE06 supercell at one k-point, with the atoms held where r²SCAN+rVV10 left them after a search in PBEsol, and corrected for its size", "program": "VASP 6.6.1, with our DFT code for the band gap and the permittivities, and pydefect 0.10.1 for the correction", "known_error": "Twenty donors' levels were 0.13 eV from measured ones on average, but the eight deeper than 0.1 eV were 0.3 off and the worst 1.2."}, "notes": ["Charges from +1 to −1 were calculated, in a supercell of 48 atoms whose images lie 11.3 Å apart. There, at one k-point, VASP relaxed ten defect structures with PBEsol, and then, with r²SCAN+rVV10, the best at each charge that the defect held. A relaxation stops, often at its first step in the second functional, once it is predicted to gain under 4 meV more in the first or 8 meV in the second, and that gain is counted. One that runs out of steps may have up to 50 meV left. The size correction (after Kumagai and Oba) uses a static permittivity of 7.9 to 8.1 by axis.", "Only the nearest neighbours are listed, so longer bonds may be left out.", "The remaining notes are on the crystal's structure and ground state.", "The gap in r²SCAN+rVV10 is typically 20 to 30% too narrow, by our tests."], "caution": "Some of these results are doubtful; see the notes after them.", "structure": {"cell": {"a": 4.259, "c": 5.991}, "sites": [["Mg", "1a", 0, 0, 0], ["Cd", "1c", 0.5, 0.5, 0.5], ["Se", "2g", 0, 0.5, 0.2388]], "relaxed_in": "r²SCAN+rVV10", "starting_structure": "a calculated one, made by putting other elements into a structure from the Materials Project or the Crystallography Open Database and relaxing it with the learned potential PET-OMat"}, "values": {"host_band_gap_eV": 2.49, "stable_charges": null, "transition_levels": [{"charges": "+1/-1", "above_valence_band_eV": null, "below_conduction_band_eV": null}]}, "ground_state": {"method": "r²SCAN+rVV10", "program": "our DFT code", "energy_above_hull_meV_per_atom": 14, "magnetic_order": "none"}, "notes_on_the_results": {"notes": ["VASP then ran HSE06 on two of the defect's structures and on the perfect cell, with the atoms held. Those are the states that were stable in r²SCAN or might become so, and the hybrid hasn't tested any other charge. The valence-band top is the perfect cell's highest level, moved by r²SCAN's step from its k-point to the true top, and the gap of 2.5 eV is HSE06's by our DFT code.", "As the Fermi level rises through the gap, the defect's charge seems to go from +1 to −1. (+1/−1) isn't settled: at a charge of 0, the search for a trapped electron found only one that has at most a quarter of its orbital on any one atom, and whose depth this method can't give. Such a carrier can still be a small polaron that one atom shares with its neighbours. By r²SCAN or r²SCAN+rVV10, with the self-interaction taken out, most that we examined had over two thirds of their orbital on seven atoms. Whatever that state's energy, the charges +1 and −1 cross 2.12 eV above the valence-band top and 0.37 eV below the conduction-band bottom, so the donor level is at least that deep. The charge of −1 may not be stable at all, since the state at a charge of 0 may lie lower.", "Counting from the valence-band top, the study from r²SCAN+rVV10's energies, in the same gap, has (+1/−1) unsettled at 1.91 eV.", "At a charge of +1, it has 2 Mg at 1.92 Å, where Se had 2 Mg at 2.57 Å and 2 Cd at 2.64 Å, and lies 0.8 Å off the site, and 2 Cd atoms have moved 0.6 to 0.7 Å away from the defect's site. At a charge of −1, it has 2 Mg at 1.89 Å, where Se had 2 Mg at 2.57 Å and 2 Cd at 2.64 Å, and lies 1.5 Å off the site, and 2 Cd atoms have moved 0.7 to 0.8 Å towards the defect's site.", "HSE06 often makes so wide a gap too narrow, by a few tenths of an eV or, in the widest, by over 2 eV, so levels may lie further from one edge or both than is given, and one just inside the true gap may be missed."]}, "run_times": {"this_property": ["Our DFT code, r²SCAN single point, 2 runs (4 atoms): 3 s (96 k-points) and 7 s (360 k-points) on 4 vCPUs (Intel Xeon).", "Our DFT code, r²SCAN single point with band energies, 3 runs (4 atoms): from 4 s (96 k-points, bands at 3 k-points) to 7 s (96 k-points, bands at 78 k-points) on 4 vCPUs (Intel Xeon), summing to 16 s.", "Our DFT code, HSE06 single point (4 atoms, 108 k-points): 14 s on 16 vCPUs (Intel Xeon).", "Our DFT code, r²SCAN DFPT Γ-point phonons, permittivity and Born charges with their ground state (4 atoms, 150 k-points, 600-point k-mesh for the field's response in a reduced basis): 3.1 min on 4 vCPUs (Intel Xeon).", "pydefect, finite-size charge corrections, 17 runs: 2 to 3 s each on 4 vCPUs, summing to 35 s.", "Its runs, timed or not, include those on the perfect crystal, and the semilocal search for the defect's structures."]}}